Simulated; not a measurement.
{"formula": "Cs(NH3)2Te", "space_group": "C2/c", "property": "optical response and colour of a metal", "method": {"name": "r²SCAN+rVV10", "program": "dft", "known_error": "In our tests on 21 metals, its reflectance near 633 nm missed the measured one by 4 percentage points in the median, but by 19 to 28 in copper, TiN and AuAl₂, and in an earlier test by 38 in VN."}, "notes": ["The spectrum is that of independent particles, without local fields or spin–orbit coupling. The free electrons' damping isn't calculated, but taken as 0.1 eV. The transitions between bands are smeared by 0.1 eV, and their lifetimes, which would smooth peaks and dips, are left out.", "A reflectance is a flat surface's at normal incidence, and the colour is that of its mirror reflection in daylight. They and ε are means over polarisations. The film is free-standing and has that mean ε, and the sunlight is AM1.5G. The sphere is far smaller than the wavelength, and a value for a range is a mean over photon energy. The dip is the lowest clear local minimum from 390 to 750 nm, and its place is only rough.", "The lowest plasmon is taken as the first energy at which ε₁ rises through zero with an ε₂ under 2, or under 5 if that zero is sharp. The strongest peak of energy loss can lie far higher."], "caution": "Some of these results are doubtful; see the notes after them.", "structure": {"cell": {"a": 10.355, "b": 9.842, "c": 5.842, "beta": 97.3}, "sites": [["Cs", "4e", 0, 0.1608, 0.25], ["N", "8f", 0.1834, 0.1105, 0.8198], ["H", "8f", 0.1489, 0.2073, 0.7896], ["H", "8f", 0.2322, 0.0831, 0.686], ["H", "8f", 0.2439, 0.3853, 0.0443], ["Te", "4e", 0, 0.5444, 0.25]], "relaxed_in": "r²SCAN+rVV10", "starting_structure": "a calculated one from the Alexandria database"}, "values": {"unscreened_plasma_energy_of_free_electrons_eV": 2.48, "least_unscreened_plasma_energy_over_polarisations_eV": 0.04, "polarisation_of_plasmon_and_onset": "in the direction in which the crystal conducts best", "lowest_plasmon_eV": 1.9, "interband_onset_eV": 2.69, "width_of_clear_window_above_plasmon_eV": 0.79, "reflectance_percent": {"450 nm": 16, "550 nm": 9, "633 nm": 9, "650 nm": 15}, "permittivity_at_633_nm": {"ε1": 2.8, "ε2": 0.11}, "dip_in_reflectance": {"wavelength_nm": 600, "reflectance_percent": 8}, "interband_ε2": {"0.5 eV": 0.0, "0.75 eV": 0.0, "1 eV": 0.0, "1.25 eV": 0.0, "1.5 eV": 0.0, "2 eV": 0.03, "3 eV": 2.5, "5 eV": 3.2}, "colour_CIELAB": {"L*": 37, "a*": 7, "b*": -16, "C*": 17}, "sunlight_absorbed_by_an_opaque_piece_percent": 73, "daylight_through_a_10_nm_film_percent": 97, "width_of_hyperbolic_range_eV": 1.56, "absorption_of_a_small_sphere_in_water_um2_per_um3": {"400 to 700 nm": 1.8, "700 to 1350 nm": 15}, "mean_interband_ε2_from_800_to_2500_nm": 0.0}, "ground_state": {"method": "r²SCAN+rVV10", "program": "dft", "energy_above_hull_meV_per_atom": 18, "magnetic_order": "none"}, "notes_on_the_results": {"notes": ["The free electrons' plasma energy is 2.48 eV (4.3 along c, 0.0 perpendicular to the bc plane and 0.0 along b). The plasmon is given for light polarised in the direction in which the crystal conducts best. With the transitions between bands, the lowest plasmon lies at 1.90 eV, where that polarisation's ε₁ rises through zero and ε₂, with the free electrons' part, is 0.30.", "Up to 8 eV, the mean ε₂ of the transitions between bands has local peaks of 4.6 at 3.2 eV and 3.6 at 6.2 eV. For light polarised in the direction in which the crystal conducts best, the ε₂ of the transitions between bands first reaches 1 at 2.69 eV. It stays under 1 from the plasmon up to 2.69 eV, which is a clear window of 0.79 eV.", "At 633 nm, depending on the polarisation, the reflectance runs from 6 to 11%, a contrast of 5 points.", "Between 0.5 and 5 eV, a small sphere of it in water absorbs with its most prominent peak at 1.52 eV, where its cross-section for each volume is 104 μm² per μm³ and ε is −3.5 + 0.52i for the polarisation that absorbs most. The sphere's plasmon needs ε₁ near −3.5 and a small ε₂.", "From 0.3 eV, the lowest energy that is looked at, to 1.86 eV the crystal is hyperbolic: ε₁ is negative for one polarisation and positive for another, and in both larger in size than ε₂. The loss matters least at 1.16 eV, where ε is −9.8 + 1.2i along c and 3.7 + 0.00i perpendicular to the bc plane. Its upper end is set by the negative ε₁, and just beyond it ε is −0.26 + 0.31i along c. The next widest such range is from 3.61 to 3.88 eV.", "Local fields would change ε most for light polarised perpendicular to its layers. Its free electrons move almost only along one direction. Such a metal often opens a gap by a Peierls distortion, which needs a larger cell or less symmetry than the relaxation allows.", "The remaining notes are on the crystal's structure and ground state.", "The ground state's bands, in r²SCAN+rVV10, touch or overlap only slightly, and that functional can close a real gap."]}, "run_times": {"this_property": ["r²SCAN+rVV10 single point with independent-particle optics (20 atoms, 64 k-points, 132 bands, k·p interpolation between the k-points): 23 s on 16 vCPUs (Intel Xeon)."]}}